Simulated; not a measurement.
{"formula": "Hf2TiN", "space_group": "Immm", "property": "phonon-limited electrical resistivity", "method": {"name": "Harmonic phonons and their coupling to the electrons by linear response in PBEsol, with spin–orbit coupling, and then the Boltzmann equation, whose result our own script scales to the converged plasma energy", "program": "dft", "known_error": "In our tests on 16 heavy metals it gave 0.6 to 1.3 times the measured resistivities, and typically 0.85 times."}, "notes": ["Hf and Ti are ordered here on sites with like surroundings, over which a real sample may mix them at random. The resistivity is the ordered model's. Scattering by disorder is left out, and can far outweigh the phonons', so the disordered alloy's may be many times higher.", "The mesh of phonons stands for a supercell 12 Å wide. The electrons' smearing of 0.4 eV, with which the phonons were calculated, can hide a weak charge-density wave. For the sums over the Fermi surface, the phonons and their coupling were interpolated onto a much denser mesh.", "The resistivity that is given without an axis is the inverse of the conductivity's mean over directions, the mean free path is a mean too, and the plasma energy a root mean square.", "In our tests on 19 superconductors, which were without spin–orbit coupling, λ in PBEsol missed the value inferred from experiment by a factor of 1.4 on average.", "It's in PBEsol since we don't run r²SCAN's linear response with spin–orbit coupling."], "caution": "Some of these results are doubtful; see the notes after them.", "structure": {"cell": {"a": 3.268, "b": 4.086, "c": 9.719}, "sites": [["Hf", "4i", 0, 0, 0.3443], ["Ti", "2a", 0, 0, 0], ["N", "2d", 0.5, 0, 0.5]], "relaxed_in": "r²SCAN", "starting_structure": "a calculated one from the Alexandria database"}, "values": {"resistivity_300K_microohm_cm": 29, "resistivity_by_axis_300K_microohm_cm": {"a": 18, "b": 44, "c": 38}, "resistivity_rise_300K_percent_per_K": 0.39, "resistivity_77K_microohm_cm": 4.1, "resistivity_of_8nm_wire_along_best_of_three_axes_300K_microohm_cm": 26, "current_weighted_mean_free_path_300K_nm": 5.8, "drude_lifetime_300K_fs": 13, "electronic_thermal_conductivity_by_wiedemann_franz_300K_W_per_m_K": 26, "plasma_energy_eV": 3.7, "plasma_energy_by_axis_eV": {"a": 4.6, "b": 3.0, "c": 3.1}, "root_mean_square_fermi_speed_1e6_m_per_s": 0.38, "states_of_both_spins_at_fermi_level_per_eV_per_atom": 0.55, "electron_phonon_coupling_lambda": 0.34, "transport_electron_phonon_coupling": 0.36, "phonon_energy_below_which_half_of_the_transport_coupling_lies_meV": 17, "phonon_energy_below_which_half_of_the_resistivity_at_77K_lies_meV": 15}, "ground_state": {"method": "r²SCAN", "program": "dft", "energy_above_hull_meV_per_atom": 60, "magnetic_order": "none"}, "notes_on_the_results": {"notes": ["The values aren't for the structure given, but for the one to which it relaxes again in PBEsol without spin–orbit coupling, where its volume is 2.1% smaller.", "In μΩ cm, the resistivity is 1207 times the transport coupling, λ_tr, over the square of the plasma energy in eV, times 0.91 for how fully 300 K excites the phonons, and times 0.95 for the rest: the current favours the states that scatter least, and the bands change within kT of the Fermi level. The rise with temperature and the value at 77 K are by Ziman's formula, which at 77 K lay 10 to 80% above the full Boltzmann equation in our tests.", "The wire is a square one along a, the best of three directions at right angles, whose walls scatter every electron diffusely. Wires in other directions may differ: in our two tests on cubic metals, they gave up to 7% more in NiAl, and about twice as much in ReO₃.", "The mean free path isn't scaled to the converged plasma energy, and its convergence with the mesh for the Fermi surface wasn't checked. With an eighth of the points on the mesh for the Fermi surface, the resistivity comes out within 1%, and the wire's differs by under 1%. The full mesh's density of states is within 3% of the converged one. The phonons' own mesh wasn't refined. At q = (0, 0.5, 0.5) and q = (0.5, 0, 0.5) in the reciprocal axes of the cell that is given, where a distortion would double the primitive cell, the phonons are merely interpolated, so an instability there could be missed."]}, "run_times": {"this_property": ["PBEsol single point (4 atoms, 144 k-points): 4 s on 4 vCPUs (Intel Xeon).", "PBEsol relaxation, 2 runs (4 atoms, 6 steps): 12 s (576 k-points) and 78 s (3,840 k-points) on 4 vCPUs (Intel Xeon).", "PBEsol+SOC DFPT electron–phonon coupling with its ground state, Boltzmann resistivity and Eliashberg equations (4 atoms, 864 k-points, 32-point q-mesh, 16,384-point fine k- and q-mesh): 2.3 h on 60 vCPUs (Intel Xeon).", "Together these used 141 vCPU-hours."]}}